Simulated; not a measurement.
{"formula": "CsBiGeTe3", "space_group": "P2_1/m", "property": "orbital make-up of the electronic states", "method": {"name": "r²SCAN+rVV10, with Löwdin's projections of the states", "program": "our DFT code", "known_error": "In our tests on 61 crystals, our DFT code and VASP agreed within 0.05 eV on a centre and 1 point on a share nine times in ten, but another choice of orbitals often changes a share by 10 to 60% of itself, and typically moves a centre by 0.1 eV, or by 0.3 for an early metal's d and 0.7 for a metal's p."}, "notes": ["Our DFT code projects the states on free atoms' orbitals, made orthogonal by Löwdin's method, and our own script averages over energy, so counts and shares are approximate.", "A shell's centre is the mean energy of the middle 80% of its filled states, over all its element's atoms, and its marks are the means around their 10% and 90% points. Its count includes its share of the bonds, so a formally empty shell has one too.", "Energies are from the valence-band top, and states are counted down to −17 eV. A shell may have gaps between its marks, so its centre is a mean and needn't be a level. Weight in a distant band can pull a mark far out, and the centre too.", "The shares of the highest filled and the lowest empty state are means over any states that are degenerate with them. Those within 0.3 eV can differ, since a flatter band nearby can outweigh that state.", "The rest of the states lies in shells that aren't named, such as most elements' outer s, or in no orbital, as between the atoms. Most metals' empty p shells aren't projected on, so their neighbours' counts and shares take in part of that weight.", "The empty d shell of Cs isn't projected on, so the other atoms' shares take in part of that weight.", "These states are calculated without spin–orbit coupling, which would split Bi 6p, Cs 5p and Te 5p, and could mix or swap the make-up of the band edges.", "The remaining notes are on the crystal's structure and ground state.", "The ground state's two gaps alone don't show whether spin–orbit coupling has inverted the bands.", "Without spin–orbit coupling, the gap in r²SCAN+rVV10 of a compound of Pb, Bi or Po can be far wider than the real one, as it is in PbTe and Bi₂Te₃.", "With spin–orbit coupling a gap in r²SCAN+rVV10 is usually too narrow, unless the bands are inverted, so it needn't be nearer the real one than the gap without."], "values": {"filled_shells": {"Cs 5p": {"electrons_per_atom": 6.0, "centre_eV": -8.87, "lower_mark_eV": -9.2, "upper_mark_eV": -8.6}, "Bi 6s": {"electrons_per_atom": 2.0, "centre_eV": -10.48, "lower_mark_eV": -12.7, "upper_mark_eV": -3.6}, "Bi 6p": {"electrons_per_atom": 2.5, "centre_eV": null, "lower_mark_eV": null, "upper_mark_eV": -1.9}, "Ge 4s": {"electrons_per_atom": 1.7, "centre_eV": -7.39, "lower_mark_eV": -11.3, "upper_mark_eV": -1.5}, "Ge 4p": {"electrons_per_atom": 2.3, "centre_eV": null, "lower_mark_eV": null, "upper_mark_eV": -0.9}, "Te 5s": {"electrons_per_atom": 1.8, "centre_eV": -10.53, "lower_mark_eV": -12.1, "upper_mark_eV": -7.3}, "Te 5p": {"electrons_per_atom": 4.5, "centre_eV": -1.92, "lower_mark_eV": -4.6, "upper_mark_eV": -0.6}}, "shares_within_0.3_eV_of_the_valence_band_top_percent": {"Te 5p": 72, "Ge 4s": 12, "Ge 4p": 8, "Bi 6s": 4, "Bi 6p": 1, "the rest": 3}, "shares_within_0.3_eV_of_the_conduction_band_bottom_percent": {"Ge 4p": 41, "Te 5p": 26, "Ge 4s": 10, "Bi 6p": 9, "Te 5s": 6, "Bi 6s": 1, "the rest": 7}, "shares_of_the_highest_filled_state_percent": {"Te 5p": 78, "Ge 4s": 11, "Bi 6s": 5, "Ge 4p": 4, "the rest": 2}, "shares_of_the_lowest_empty_state_percent": {"Ge 4p": 49, "Te 5p": 16, "Ge 4s": 9, "Te 5s": 9, "Bi 6p": 6, "Bi 6s": 1, "the rest": 11}}, "structure": {"cell": {"a": 9.616, "b": 4.301, "c": 12.33, "beta": 113.36}, "sites": [["Cs", "2e", 0.237, 0.25, 0.2874], ["Bi", "2e", 0.6287, 0.25, 0.1573], ["Ge", "2e", 0.1144, 0.25, 0.5478], ["Te", "2e", 0.1135, 0.25, 0.7646], ["Te", "2e", 0.6245, 0.25, 0.9075], ["Te", "2e", 0.6785, 0.25, 0.4274]], "relaxed_in": "r²SCAN+rVV10", "starting_structure": "a calculated one from the Alexandria database"}, "ground_state": {"method": "r²SCAN+rVV10", "program": "our DFT code", "energy_above_hull_meV_per_atom": 21, "magnetic_order": "none"}, "notes_on_the_results": {"notes": ["Part of Bi 6p lies far down, among the s bands, which pull its lower mark down to −9.3 eV, and can pull its centre too, which comes out at −3.62 eV, so neither is given as a value.", "Part of Ge 4p lies far down, among the s bands, which pull its lower mark down to −9.9 eV, and can pull its centre too, which comes out at −3.31 eV, so neither is given as a value.", "The highest energy at which Cs 5p holds most of the states is −8.59 eV, with no empty range between that and the next filled states."]}, "run_times": {"this_property": ["Our DFT code, r²SCAN+rVV10 single point with density of states (12 atoms, 84 k-points, 455-point k-mesh for the density of states): 92 s on 16 vCPUs (Intel Xeon)."]}}